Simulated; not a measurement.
{"formula": "ThBiSb", "space_group": "P4/nmm", "property": "Mössbauer parameters", "of": {"nucleus": "121Sb"}, "method": {"name": "r²SCAN+rVV10", "program": "dft", "known_error": "In our tests its isomer shifts missed 16 measured ones by 0.5 mm/s on average, and its quadrupole couplings missed 83 measured ones of various elements, three of them Sb's, by 10% in the median."}, "notes": ["The parameters are for atoms at rest. Velocities are for the γ ray of 37.13 keV. The coupling is eQVzz, for the ground level's tabulated quadrupole moment Q of −543 mb (Stone, IAEA, INDC(NDS)-0833, 2021).", "The isomer shift is against InSb, from the density at the nucleus by a straight line that is fitted to the measured shifts of 16 sites. In our tests that line put InSb itself at +0.47 mm/s, and not at zero. How well it ranks similar crystals hasn't been tested.", "Spin–orbit coupling is left out, which can move the gradients at and beside Th, Bi and Sb. In our tests it moved some heavy elements' by next to nothing, and Bi's in Bi₂Se₃ by over half."], "values": {"sites": {"Sb": {"isomer_shift_mm_per_s": 0.85, "quadrupole_coupling_mm_per_s": -3.58, "Vzz_1e21_V_per_m2": 8.16, "asymmetry": 0, "Vzz_axis": "along c (towards a neighbouring Th)"}}}, "structure": {"origin_choice": 2, "cell": {"a": 4.475, "c": 9.198}, "sites": [["Th", "2c", 0.25, 0.25, 0.288], ["Bi", "2a", 0.75, 0.25, 0], ["Sb", "2c", 0.25, 0.25, 0.639]], "relaxed_in": "r²SCAN+rVV10", "starting_structure": "a calculated one from the Alexandria database"}, "ground_state": {"method": "r²SCAN+rVV10", "program": "dft", "energy_above_hull_meV_per_atom": 0, "magnetic_order": "none"}, "notes_on_the_results": {"notes": ["By Löwdin's projections, Sb's valence shell holds 1.56 s and 3.70 p electrons, of which the p orbital along the axis of Vzz holds 1.20 electrons, and the two across it 1.25 each on average. These counts move charge from anions to cations, so they compare only between sites with like neighbours, and to about 0.03 electron. In our tests an imbalance of under 0.2 electron followed the gradient poorly. In a few test crystals an s electron was worth about −19 mm/s of shift, and a p electron +1."]}, "run_times": {"this_property": ["r²SCAN+rVV10 single point with electric field gradients (6 atoms, 2,028 k-points): 19 s on 16 vCPUs (Intel Xeon).", "r²SCAN+rVV10 single point with electric field gradients (6 atoms, 980 k-points): 29 s on 4 vCPUs (Intel Xeon).", "r²SCAN+rVV10 single point (6 atoms, 486 k-points): 27 s on 4 vCPUs (Intel Xeon).", "Together these used 8.8 vCPU-minutes."]}}